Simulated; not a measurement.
{"formula": "Cu2In2Se3S", "space_group": "C2", "property": "second-order optical susceptibility", "method": {"name": "r²SCAN perturbation theory to third order, for the electrons at low frequency with the ions held", "program": "The DFT code, with our own scripts for the figures over directions", "known_error": "The error of these figures isn't known, since our tests against measurement counted no such run."}, "notes": ["The response has local fields but no excitons, and keeps r²SCAN's own gap, which is about 0.1 eV on its k-mesh, though a mesh can miss the band edges.", "Copper's filled 3d levels lie too high in r²SCAN, which often makes the gap far too narrow, so the electrons' response may be several times too large.", "The remaining notes are on the crystal's structure and ground state.", "r²SCAN puts Cu's and Ag's filled d levels too high, so such a compound's gap is typically 0.6 to 1.1 eV too narrow, and can close."], "structure": {"cell": {"a": 12.878, "b": 5.727, "c": 5.736, "beta": 116.42}, "sites": [["Cu", "4c", 0.118, 0, 0.8516], ["In", "4c", 0.1237, 0.4808, 0.3776], ["Se", "2a", 0, 0.7674, 0], ["Se", "4c", 0.2502, 0.2362, 0.2175], ["S", "2b", 0, 0.215, 0.5]], "relaxed_in": "r²SCAN", "starting_structure": "a calculated one, made by putting other elements into a structure from the Materials Project or the Crystallography Open Database and relaxing it with the learned potential PET-OMat"}, "values": {"powder_d_pm_per_V": null, "largest_d_with_pump_and_harmonic_polarised_alike_pm_per_V": null}, "ground_state": {"method": "r²SCAN", "program": "dft", "energy_above_hull_meV_per_atom": 2, "magnetic_order": "none"}, "notes_on_the_results": {"notes": ["This run failed a check, so its figures are only in these notes, as calculated, and aren't given as values. In r²SCAN the gap is only 0.15 eV, which is too small for us to rely on a response of third order. In r²SCAN the least direct gap is only 0.15 eV, which is too small for us to rely on a response of third order.", "d = χ⁽²⁾/2 in pm/V, with x along a, y along b and z normal to both: d₂₂ = −1234, d₁₆ = −571, d₂₃ = −556, d₁₄ = −134, and symmetry gives the rest.", "Kurtz and Perry's root mean square over orientations, as for a powder, is 875 pm/V. With the pump and its harmonic polarised alike, d reaches 1258 pm/V, at θ = 73° from z and φ = 71° from x.", "The electrons' refractive index at low frequency is 3.423 for light polarised at θ = 70° from z and φ = 0° from x; 3.423 along b; 3.476 at θ = 20° from z and φ = 180° from x (x lies along a, and z is normal to a and b). Miller's ratio, the powder's d over the cube of the mean susceptibility of 10.8, is 0.688 pm/V. The run bounds its own numerical error at 10.2 pm/V in an entry of d."]}, "run_times": {"this_property": ["r²SCAN DFPT Raman tensors and χ⁽²⁾ with their ground state (8 atoms, 4×4×4 k-mesh, 8×8×8 k-mesh for the density and further k-points of its own for the field's response): 19 min on 16 vCPUs (AMD EPYC)."]}}